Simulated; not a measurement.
{"formula": "AgMgF4", "space_group": "P2_1/c", "property": "band gap", "method": {"name": "HSE06, without phonons or spin–orbit coupling", "program": "dft", "known_error": "We have no test on such magnets, and in our tests on 44 magnetic insulators of 3d metals HSE06 missed the measured gap by 0.7 eV on average."}, "notes": ["Whether the gap is direct is judged in the zone of the magnetic cell, which is twice as large as the crystal's primitive cell and folds its bands.", "The remaining notes are on the crystal's structure and ground state.", "r²SCAN can choose the wrong magnetic order, or give one to a crystal that really has none."], "values": {"band_gap_eV": 2.83, "gap_type": "indirect, but nearly direct", "least_direct_gap_eV": 2.84, "sizes_of_the_largest_moments_within_atomic_spheres_μB": {"Ag": 0.63, "F": 0.1}}, "structure": {"cell": {"a": 5.632, "b": 4.866, "c": 5.714, "beta": 106.59}, "sites": [["Ag", "2a", 0, 0, 0], ["Mg", "2d", 0.5, 0, 0.5], ["F", "4e", 0.1706, 0.1674, 0.4043], ["F", "4e", 0.3703, 0.7047, 0.6823]], "relaxed_in": "r²SCAN", "starting_structure": "a calculated one from the Alexandria database"}, "ground_state": {"method": "r²SCAN", "program": "dft", "energy_above_hull_meV_per_atom": 41, "band_gap_eV": 1.07, "magnetic_order": "antiferromagnetic"}, "run_times": {"this_property": ["HSE06 single point with band energies (24 atoms, 30 k-points, bands at 4 k-points, spin-polarised): 92 s on 16 vCPUs (AMD EPYC)."]}}